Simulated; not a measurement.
{"material": "amorphous Ta₄₃Al₂₃Zr₁₈Hf₁₆ oxide", "nominal_atomic_percent": {"Al": 7.42, "Hf": 5.16, "O": 67.74, "Ta": 13.87, "Zr": 5.81}, "how_its_cells_were_made": "The learned potential PET-MAD-S 1.6 cooled 6 melts of about 100 atoms (starting temperature 4000 to 4400 K) at 87 to 98 K/ps, with its pressure corrected to DFT's, to 45% of their starting temperature, and then to 300 K in a few ps. VASP, in r²SCAN+rVV10 without spin, then relaxed each glass's atoms and volume at 0 K. Springs kept the hot anions from pairing. So fast a quench leaves more disorder than a real glass has, and the composition may really crystallise or unmix.", "cell": "Number 2 of 6. One cell's values scatter about the glass's.", "atoms_in_the_cell": {"Al": 7, "Hf": 5, "O": 65, "Ta": 13, "Zr": 6}, "structure": {"method": "A learned potential's quench, last relaxed in r²SCAN+rVV10 by our DFT code.", "cubic_cell_side_angstrom": 10.693, "positions_angstrom": {"Al": [[9.36, 7.67, 5.36], [8.36, 10.41, 2.54], [4.6, 5.91, 1.75], [6.42, 6.47, 4.61], [1.88, 2.01, 4.7], [8.29, 5.86, 7.61], [4.78, 3.49, 3.79]], "Hf": [[0.24, 0.22, 6.53], [4.12, 1.51, 6.77], [5.07, 9.2, 5.94], [2.77, 8.73, 8.32], [10.63, 10.57, 9.7]], "O": [[3.44, 9.5, 10.15], [10.55, 7.7, 4.05], [9.48, 8.95, 9.73], [1.01, 5.79, 10.12], [0.68, 3.34, 4.37], [9.59, 6.19, 6.36], [3.88, 4.43, 2.46], [6.43, 3.34, 0.93], [8.89, 4.07, 7.66], [9.66, 1.72, 9.87], [3.78, 5.31, 6.85], [5.56, 1.99, 3.25], [5.55, 4.87, 4.56], [9.38, 6.29, 9.0], [5.6, 2.74, 5.55], [0.8, 5.01, 2.37], [9.41, 0.24, 7.95], [5.01, 3.0, 7.84], [0.1, 1.98, 2.24], [1.28, 10.34, 8.17], [3.83, 7.54, 1.44], [1.88, 7.02, 7.56], [7.75, 0.36, 4.09], [1.26, 8.42, 9.86], [9.75, 9.1, 6.36], [5.31, 5.63, 0.16], [4.78, 1.67, 10.22], [5.98, 8.24, 10.64], [3.19, 3.37, 4.66], [6.86, 9.67, 6.43], [9.32, 3.82, 1.12], [9.27, 5.31, 3.46], [7.28, 7.34, 8.26], [5.97, 5.16, 8.51], [7.04, 10.49, 9.08], [4.3, 10.65, 7.89], [7.62, 8.89, 2.17], [8.02, 0.7, 1.14], [3.34, 4.14, 9.64], [5.2, 9.22, 3.66], [7.65, 1.72, 6.58], [7.38, 2.75, 9.4], [9.23, 6.9, 1.07], [5.9, 6.67, 2.73], [3.55, 6.88, 9.39], [7.79, 7.51, 4.68], [4.85, 8.25, 7.95], [1.17, 4.32, 7.68], [2.2, 1.51, 6.37], [5.15, 10.25, 1.37], [1.13, 10.55, 0.64], [1.38, 5.5, 5.27], [7.04, 5.5, 6.31], [0.98, 7.54, 1.45], [2.95, 6.47, 3.71], [2.6, 1.43, 3.15], [10.38, 2.18, 6.89], [4.5, 0.37, 5.17], [2.52, 9.72, 2.52], [0.69, 0.56, 4.57], [4.99, 7.26, 5.42], [2.95, 8.88, 6.19], [8.92, 3.17, 4.88], [8.04, 2.62, 2.81], [10.04, 10.01, 2.64]], "Ta": [[8.06, 2.5, 0.6], [10.33, 6.63, 2.59], [7.33, 2.05, 4.66], [9.74, 3.49, 3.01], [5.46, 4.48, 6.64], [5.88, 8.49, 1.98], [8.73, 2.19, 8.08], [2.42, 8.7, 0.89], [10.33, 7.2, 10.22], [5.53, 6.96, 9.29], [0.88, 0.32, 2.55], [2.19, 4.78, 3.66], [2.25, 5.38, 8.81]], "Zr": [[5.32, 3.61, 9.93], [4.35, 0.35, 3.09], [2.93, 6.89, 5.75], [8.05, 9.28, 7.89], [10.52, 4.29, 6.24], [5.26, 10.56, 9.9]]}}, "density": {"method": "The volume that VASP's r²SCAN+rVV10 gave after the learned potential's quench.", "known_error": "It was 4% from the measured density (root mean square) in 45 oxide glasses and dense films.", "g_per_cm3": 6.82}, "thermal_conductivity": {"method": "Calculated by the harmonic theory of Allen and Feldman, in r²SCAN+rVV10 without spin, by our plane-wave PAW DFT code. That relaxed the cell's atoms again at its volume, to 0.003 eV/Å, and found its force constants by perturbation theory, at 500 eV and Γ. They were interpolated to 4×4×4 wavevectors, with the long-ranged forces of the Born charges. A mode's diffusivity sums its couplings to the others by the heat flux, and we gave that sum's delta function a Gaussian's standard deviation of 1.3 meV, which is four spacings of the lower half of the modes. The modes have Bose–Einstein statistics, and the structure is frozen at every temperature. Anharmonicity, the long free paths of sound waves, any electrons' heat and a film's interfaces are left out.", "known_error": "It usually reads low, and it failed its check on films. For about 55 bulk oxide glasses at room temperature, it gave a median 0.8 of the measured value, and 0.65 to 1.1 for eight in ten. About a quarter of those were measured as diffusivities, which we multiplied by our own heat capacities. For 19 oxide and nitride films the median was 0.8 too, but that range was 0.5 to 1.6, and it predicted the changes between one laboratory's films no better than assuming none. In–Zn and In–Ga–Zn oxides read 0.45 to 0.75, and no oxide of Hf or Zr could be checked. Other temperatures are nearly unchecked, and the cold values can be much lower still, as Si₃N₄'s was at 100 K.", "at_300_k_w_per_m_k": 0.728, "along_x_y_and_z_at_300_k_w_per_m_k": [0.685, 0.721, 0.778], "by_temperature_w_per_m_k": {"100 K": 0.342, "150 K": 0.48, "200 K": 0.587, "250 K": 0.668, "300 K": 0.728, "400 K": 0.807, "500 K": 0.852, "600 K": 0.88}}, "dielectric_response": {"method": "Perturbation theory in r²SCAN+rVV10 by our DFT code, on a shifted 2×2×2 mesh, with the ions' part from the harmonic modes at Γ. One soft mode can dominate that part in a cell.", "known_error": "These weren't themselves checked against measurements. In 356 oxide cells both constants were a median 2% above those of a method in VASP, whose static constant erred by about 25% against measured oxides. That one was 1.6 to 1.8 times too high for five of nine films with much La or Zr, and only 0.4 to 0.6 of the four highest measured constants, those of Nb₂O₅, SrTa₂O₆, LaLuO₃ and a bismuth borate.", "electronic_dielectric_constant": 4.05, "static_dielectric_constant": 15.0, "mean_born_charges_e": {"Al": 3.13, "Hf": 4.75, "O": -2.3, "Ta": 5.62, "Zr": 5.13}}, "run_times": ["r²SCAN+rVV10 relaxation, perturbation theory with a field and Allen–Feldman sums in our DFT code (96 atoms): 527 s on 16 vCPUs (AMD EPYC)."]}